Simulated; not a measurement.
{"material": "amorphous Ba₀.₈Nb₀.₂O₁.₃ on GaN", "family": "amorphous insulators on GaN and silicon carbide", "design": {"channel": "GaN", "host": "Ba", "guest": "Nb", "share": 0.2, "nitrogen": 0}, "what": "one cell of amorphous Ba₀.₈Nb₀.₂O₁.₃", "formula": "Ba32Nb8O52", "method": "Quenched from the melt with the learned potential PET-MAD, which also gave the vibrations, and relaxed with its cell in r²SCAN (our DFT code). The gap with vibrations is from one snapshot, so its difference from the gap at rest is noisy. A gap is at Γ. It passes over one filled level for every 20 anions, and up to as many empty ones that are spread over fewer than ten atoms. Our DFT code is version 0.2.0, and VASP is version 6.6.1, in our patched build r10. PET-MAD gives forces in two ways, as the gradient of its energy and by a quicker direct prediction, which needn't agree with it. This cell was quenched with the gradient, and the glasses in the method's own check against measurements with the direct forces. The optical permittivity is from r²SCAN in VASP.", "check_against_measurements": {"summary": "Barriers for holes were compared with 18 photoemission values from three groups, mostly of simple oxides on GaN. A change of insulator within one group's values was 0.63 eV off, against 1.03 eV for predicting no change, but among the metal oxides alone it was hardly better than predicting no change. Barriers for electrons failed the same check (1.6 eV off, no better than no change), and oxynitrides, the interface's own dipole and the other properties are unchecked.", "properties": {"barrier for holes": {"bar": "missed, with an error in a change of 0.63 eV, where 0.5 was allowed and predicting no change gives 1.03", "least_change_taken_as_resolved": "0.65 eV"}}, "failed": {"barrier for electrons": "an error in a change of 1.63 eV, against a bar of 0.50 and 1.60 for predicting no change"}}, "known_limit": "Against 12 measured cases on GaN and SiC, ten of this method's conduction edges were within about 0.8 eV, as often high as low. MgO's was about 3 eV too low, and that of an oxide of Al and Ti 1.5 eV too high. So a change in the barrier for electrons between insulators was no better than predicting none.", "caveats": ["By our own rule, a cell is partly crystallised if its cations' strongest Bragg peak is over half a perfect crystal's. Glassy ones have 0.15 to 0.4 of it, and some lie between.", "The hybrid's gaps of these glasses can miss those of real films by about 2 eV either way. Silica's is 9.9 eV against a measured 8.9 (Afanas'ev and Stesmans, 2000), and MgO's barriers on GaN are 2.3 eV for holes and 0.1 for electrons, against a measured 1.2 and 2.8 (Supardan and colleagues, 2019)."], "quench_ps": 14.1, "partly_crystallised": false, "density_g_cm3": 4.838, "optical_permittivity_zz": 3.306, "gap_ev": {"r2scan": 2.976, "hse06": 3.837, "dielectric_dependent_pbe0": 4.984, "dielectric_dependent_pbe0_with_vibrations": 4.774}, "cations": {"Ba": {"anions_around": 5.344, "median_bond_angstrom": 2.69}, "Nb": {"anions_around": 4.5, "median_bond_angstrom": 1.871}}, "largest_force_left_ev_angstrom": 0.211, "structure_from_learned_potential": {"lattice_angstrom": [[12.768, 0.0, 0.0], [0.0, 12.768, 0.0], [0.0, 0.0, 12.768]], "sites_fractional": [["O", 0.2249, 0.8808, 0.895], ["Ba", 0.5862, 0.4957, 0.4504], ["O", 0.4429, 0.6638, 0.391], ["O", 0.1123, 0.351, 0.5126], ["O", 0.7926, 0.1433, 0.7097], ["O", 0.9374, 0.3486, 0.1096], ["O", 0.0649, 0.8501, 0.7383], ["Ba", 0.2862, 0.6399, 0.679], ["Ba", 0.7527, 0.7379, 0.9175], ["Ba", 0.5374, 0.3164, 0.1025], ["O", 0.3631, 0.7126, 0.1829], ["O", 0.5724, 0.8093, 0.2732], ["Nb", 0.1929, 0.9294, 0.7598], ["Ba", 0.626, 0.0739, 0.6117], ["Nb", 0.2708, 0.2623, 0.0857], ["O", 0.9092, 0.6004, 0.2387], ["O", 0.8151, 0.8543, 0.0905], ["Ba", 0.0423, 0.7616, 0.5659], ["O", 0.3079, 0.0263, 0.7379], ["Ba", 0.368, 0.5048, 0.2356], ["Nb", 0.433, 0.7724, 0.2967], ["O", 0.5501, 0.4219, 0.2663], ["O", 0.0049, 0.9275, 0.4359], ["O", 0.3783, 0.1506, 0.5478], ["O", 0.6722, 0.6449, 0.5625], ["Ba", 0.7128, 0.173, 0.88], ["O", 0.5567, 0.0847, 0.8059], ["O", 0.7966, 0.9865, 0.5215], ["Ba", 0.1006, 0.1877, 0.8881], ["O", 0.8115, 0.9276, 0.3062], ["Ba", 0.688, 0.8073, 0.4479], ["Ba", 0.7189, 0.254, 0.3285], ["Ba", 0.9998, 0.1731, 0.1851], ["O", 0.647, 0.619, 0.028], ["O", 0.1451, 0.5727, 0.541], ["O", 0.2529, 0.8368, 0.6547], ["Ba", 0.9244, 0.5108, 0.4149], ["O", 0.8692, 0.6866, 0.509], ["Ba", 0.1922, 0.1799, 0.6048], ["O", 0.3335, 0.4353, 0.4639], ["O", 0.6219, 0.2629, 0.4945], ["Ba", 0.0459, 0.4369, 0.7195], ["O", 0.8671, 0.4951, 0.6273], ["O", 0.916, 0.5291, 0.9686], ["Ba", 0.6376, 0.9668, 0.1656], ["O", 0.1913, 0.2977, 0.7645], ["Ba", 0.3768, 0.9495, 0.544], ["O", 0.89, 0.7181, 0.7203], ["O", 0.3465, 0.2847, 0.2081], ["O", 0.8916, 0.944, 0.8976], ["O", 0.4251, 0.59, 0.8057], ["Ba", 0.4297, 0.2166, 0.7558], ["Ba", 0.3822, 0.0601, 0.2298], ["O", 0.8216, 0.0908, 0.0727], ["O", 0.71, 0.6106, 0.7608], ["O", 0.5578, 0.8888, 0.5711], ["O", 0.7571, 0.4398, 0.3769], ["Ba", 0.4457, 0.9561, 0.8957], ["Nb", 0.8834, 0.0013, 0.4067], ["O", 0.019, 0.9755, 0.1073], ["O", 0.153, 0.5755, 0.8037], ["Ba", 0.0406, 0.7142, 0.885], ["Nb", 0.8045, 0.6275, 0.6407], ["Ba", 0.5483, 0.7311, 0.703], ["O", 0.0875, 0.7256, 0.0886], ["Ba", 0.9093, 0.9844, 0.7037], ["Nb", 0.1905, 0.46, 0.4581], ["O", 0.9324, 0.3137, 0.872], ["Ba", 0.0641, 0.5323, 0.1342], ["O", 0.4387, 0.9439, 0.0983], ["Ba", 0.2147, 0.8671, 0.0962], ["Ba", 0.5976, 0.4863, 0.8693], ["Nb", 0.8899, 0.9668, 0.0393], ["O", 0.1546, 0.4858, 0.3201], ["Ba", 0.9531, 0.7828, 0.2333], ["O", 0.3569, 0.8889, 0.3437], ["O", 0.733, 0.3721, 0.0033], ["O", 0.3596, 0.2382, 0.9737], ["O", 0.5603, 0.1432, 0.2383], ["O", 0.1952, 0.1398, 0.1103], ["Ba", 0.7465, 0.3219, 0.6384], ["O", 0.0996, 0.0543, 0.7414], ["O", 0.9031, 0.1389, 0.3584], ["O", 0.1741, 0.3625, 0.0463], ["Ba", 0.4457, 0.2626, 0.4072], ["Ba", 0.2956, 0.4517, 0.8902], ["Ba", 0.4697, 0.6828, 0.0047], ["O", 0.417, 0.4682, 0.0457], ["Nb", 0.8777, 0.3907, 0.9839], ["O", 0.6058, 0.3159, 0.7749], ["O", 0.5735, 0.8056, 0.8796], ["Ba", 0.7287, 0.5341, 0.18]]}, "structure_after_r2scan": {"lattice_angstrom": [[12.36, 0.648, 0.128], [0.648, 12.772, 0.585], [0.128, 0.585, 13.043]], "sites_fractional": [["O", 0.2207, 0.7931, 0.8854], ["Ba", 0.5467, 0.5046, 0.4701], ["O", 0.4892, 0.665, 0.3379], ["O", 0.0978, 0.4183, 0.5428], ["O", 0.8051, 0.1524, 0.6918], ["O", 0.8649, 0.3436, 0.1442], ["O", 0.1197, 0.8523, 0.7099], ["Ba", 0.2821, 0.6783, 0.7078], ["Ba", 0.7344, 0.7087, 0.9655], ["Ba", 0.5463, 0.3369, 0.097], ["O", 0.3607, 0.7282, 0.1641], ["O", 0.6152, 0.785, 0.2273], ["Nb", 0.2209, 0.9215, 0.7927], ["Ba", 0.6603, 0.0528, 0.5952], ["Nb", 0.267, 0.3146, 0.0997], ["O", 0.8807, 0.5928, 0.2417], ["O", 0.8122, 0.8475, 0.0886], ["Ba", 0.0312, 0.7696, 0.5524], ["O", 0.2589, 0.9869, 0.9149], ["Ba", 0.3514, 0.5298, 0.2447], ["Nb", 0.4604, 0.7946, 0.2403], ["O", 0.5388, 0.416, 0.2735], ["O", 0.0213, 0.9026, 0.3689], ["O", 0.3386, 0.1445, 0.5263], ["O", 0.6613, 0.6268, 0.5938], ["Ba", 0.6986, 0.1795, 0.8516], ["O", 0.556, 0.0856, 0.7674], ["O", 0.8712, 0.9608, 0.5359], ["Ba", 0.164, 0.1776, 0.9106], ["O", 0.7891, 0.9203, 0.3301], ["Ba", 0.6665, 0.7741, 0.4333], ["Ba", 0.7056, 0.2719, 0.3292], ["Ba", 0.9962, 0.1614, 0.1616], ["O", 0.6148, 0.5664, 0.0308], ["O", 0.196, 0.6262, 0.5404], ["O", 0.3502, 0.8953, 0.7212], ["Ba", 0.9125, 0.507, 0.4173], ["O", 0.8566, 0.6832, 0.5118], ["Ba", 0.1698, 0.2152, 0.6069], ["O", 0.3365, 0.4416, 0.4615], ["O", 0.5965, 0.2411, 0.5033], ["Ba", 0.04, 0.4526, 0.7603], ["O", 0.8382, 0.4799, 0.6774], ["O", 0.9041, 0.4952, 0.9547], ["Ba", 0.6535, 0.9813, 0.1801], ["O", 0.2336, 0.2953, 0.758], ["Ba", 0.3719, 0.952, 0.5186], ["O", 0.9573, 0.6499, 0.6961], ["O", 0.2713, 0.3349, 0.2398], ["O", 0.9045, 0.911, 0.8839], ["O", 0.444, 0.5902, 0.8011], ["Ba", 0.4479, 0.2397, 0.6746], ["Ba", 0.3695, 0.0746, 0.2011], ["O", 0.7783, 0.066, 0.025], ["O", 0.748, 0.6868, 0.7672], ["O", 0.5645, 0.8946, 0.5486], ["O", 0.7369, 0.4362, 0.4123], ["Ba", 0.4703, 0.9744, 0.9137], ["Nb", 0.8942, 0.9831, 0.3949], ["O", 0.0048, 0.9743, 0.0861], ["O", 0.1744, 0.5632, 0.8137], ["Ba", 0.0374, 0.7121, 0.8724], ["Nb", 0.8131, 0.6257, 0.6502], ["Ba", 0.5539, 0.7668, 0.7142], ["O", 0.0595, 0.7093, 0.0766], ["Ba", 0.9496, 0.0072, 0.7102], ["Nb", 0.1942, 0.5048, 0.4743], ["O", 0.9532, 0.2558, 0.9568], ["Ba", 0.0365, 0.5202, 0.1263], ["O", 0.4597, 0.9179, 0.1259], ["Ba", 0.1965, 0.8477, 0.0691], ["Ba", 0.6374, 0.4987, 0.8216], ["Nb", 0.8806, 0.9517, 0.0156], ["O", 0.1376, 0.5452, 0.3459], ["Ba", 0.9475, 0.7675, 0.2328], ["O", 0.4027, 0.8928, 0.3303], ["O", 0.7202, 0.3451, 0.9591], ["O", 0.3812, 0.2328, 0.0329], ["O", 0.5457, 0.1606, 0.2341], ["O", 0.1926, 0.1803, 0.1276], ["Ba", 0.7438, 0.3277, 0.6039], ["O", 0.1391, 0.0578, 0.7473], ["O", 0.8929, 0.1237, 0.343], ["O", 0.1574, 0.3745, 0.0104], ["Ba", 0.4268, 0.2595, 0.3811], ["Ba", 0.3258, 0.4285, 0.8656], ["Ba", 0.4332, 0.662, 0.9805], ["O", 0.354, 0.443, 0.0679], ["Nb", 0.8587, 0.3642, 0.0015], ["O", 0.5923, 0.3418, 0.7384], ["O", 0.5592, 0.7961, 0.9029], ["Ba", 0.6748, 0.5678, 0.2186]]}, "run_times": ["r²SCAN and HSE06 on the channel's crystal in our DFT code (4 atoms): 11 s on 16 vCPUs (Intel Xeon).", "melt and quench of the insulator on the channel with PET-MAD, 10 runs (269 atoms): 1,080 to 2,506 s each on 16 vCPUs (AMD EPYC).", "r²SCAN relaxation of the stack in our DFT code, 10 runs (359 atoms): 585 to 1,638 s each on 16 vCPUs (Intel Xeon).", "melt, quench and vibrations of the glass with PET-MAD, on its energy's gradient, 6 runs (92 atoms): 3,452 to 3,531 s each on 4 vCPUs (AMD EPYC).", "r²SCAN relaxation of the glass in our DFT code, 6 runs (92 atoms): 336 to 816 s each on 16 vCPUs (AMD EPYC).", "levels of the glass in our DFT code, once with HSE06 and twice with dielectric-dependent PBE0, 6 runs (92 atoms): 296 to 708 s each on 16 vCPUs (AMD EPYC, Intel Xeon)."]}